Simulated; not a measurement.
{"formula": "GeSiO4", "space_group": "P3_121", "property": "a calculation that gave no result", "of": {"calculation": "a search for hops in a learned potential", "settings": {"ion": "O", "by": "interstitial"}}, "method": {"name": "a search for hops in a learned potential, for the crystal as relaxed in r²SCAN", "program": "UPET 0.3.1, and the DFT code"}, "notes": ["The remaining notes are on the crystal's structure and ground state.", "The gap in r²SCAN is typically 20 to 30% too narrow, by our tests."], "structure": {"cell": {"a": 4.95, "c": 11.063}, "sites": [["Ge", "3a", 0.4577, 0, "1/3"], ["Si", "3b", 0.4588, 0, "5/6"], ["O", "6c", 0.1063, 0.7015, 0.2791], ["O", "6c", 0.1254, 0.7195, 0.7867]], "relaxed_in": "r²SCAN", "starting_structure": "an ordered model of a disordered alloy, made by putting other elements into a structure from the Materials Project or the Crystallography Open Database and relaxing it with the learned potential PET-OMat"}, "ground_state": {"method": "r²SCAN", "program": "dft", "energy_above_hull_meV_per_atom": 41, "magnetic_order": "none"}, "notes_on_the_results": {"notes": ["No barrier is given for interstitial O, since the search in the learned potential failed to reach the saddle of a hop that may decide the barrier, and a second search, in PET-OMat, gave no sound path either. So DFT had no sound path to calculate. The search ran in the learned potential PET-MAD, in a supercell of 54 atoms that repeats every 8.6 Å, with the crystal's lattice held. The interstitial and its saddles were then relaxed again in a cell of 324 atoms (14.8 Å), whose energies are given. The potential has no notion of charge. The interstitial can rest in several forms. Form A is at (0.25, 0.26, 0.06), with 1 Ge at 1.77 Å and 1 O at 1.48 Å. Form B, which is 0.12 eV higher, is at (0.02, 0.74, 0.22), with 1 Si at 1.65 Å and 1 O at 1.47 Å. Form C, which is 0.23 eV higher, is at (0.24, 0.16, 0.37), with 1 Ge at 1.77 Å and 1 O at 1.46 Å. Form D, which is 0.24 eV higher, is a pair of O atoms 1.46 Å apart that share one O1 site. Energies are counted from the interstitial's lowest form. The interstitial's lowest hops are one from form A to form B, in which 2 atoms move together, by 2.78 and 0.88 Å, with its saddle at 0.51 eV (2.67 in the smaller cell); one from form B to form C, in which 2 atoms move together, by 0.88 and 0.79 Å, at 0.76 eV; one from form A to form B, in which 2 atoms move together, by 3.03 and 0.90 Å, at 0.84 eV; one from form B to form D, in which 2 atoms move together, by 0.97 and 0.75 Å, at 0.87 eV in the smaller cell; one from form A to form C, in which 2 atoms move together, by 3.00 and 0.90 Å, at 1.32 eV. A saddle that is given only for the smaller cell couldn't be followed into the larger. Of 40 candidate hops, 12 were followed to a saddle. As the potential relaxes them, without DFT, the hops that it followed to a saddle cross the crystal along c at 1.32 eV, which is at best an upper limit. That figure doesn't count as a value. Halfway along, and roughly relaxed by the potential in the smaller cell, 2 hops whose saddles weren't reached lie at 0.36 eV and 0.41 eV. The search broke down there, so that is no result. Their bands had their highest images at 2.05 eV and 4.62 eV when given up, which is no result either. The search was then repeated with PET-OMat as the potential. As the potential relaxes them, without DFT, the hops that it followed to a saddle cross the crystal along a, or along a like direction in a separate row at 0.79 eV, which fails a check and may be far off. That figure doesn't count as a value. Halfway along, and roughly relaxed by the potential in the smaller cell, one hop whose saddle wasn't reached lies at 0.73 eV. The search broke down there, so that is no result. Its band had its highest image at 18.15 eV when given up, which is no result either. Every barrier, place, length and energy here, but the perfect crystal's, comes from structures that the learned potential relaxed and DFT didn't. Fixed settings of the search for hops, unless a run says otherwise: BFGS relaxes the defect's forms to 0.015 eV/Å or for 150 steps, whichever comes first. A band starts with 5 to 9 images between its ends, and has springs of 1 eV/Å² and the improved tangent. FIRE moves it to 0.3 eV/Å or for 25 steps, and then, with its top image climbing and looser limits for the others, to 0.04 eV/Å or for 80 steps. A band that passes a resting place is split there. A top image that hasn't settled is then moved on its own, by BFGS. A hop is given up if its ends relax to other places, if over 0.12 eV/Å is left on its top image, or if an atom jumps over 2.2 Å between images. In a larger cell BFGS relaxes each form and saddle to 0.01 eV/Å or for 110 steps, with a saddle kept from moving along its band. Any band still running 120 minutes into the search is stopped, and so is any relaxation at 180 minutes. Within one search, any second potential only recalculates the energies, with no atom moved, and its figures aren't given here.", "In hindsight, the atoms don't move in step in the hops whose moves are 2.78 and 0.88 Å; and 3.03 and 0.90 Å, though they're said to move together. At the top of each path, at least one of them has under a third of the fastest one's pace, for the length of its move."]}, "run_times": {"this_calculation": ["The learned potential PET-MAD, relaxations and nudged elastic bands for an interstitial's hops (55 atoms, at least 12 paths, minima and saddles relaxed again with 325 atoms): 2.1 h on 16 vCPUs (AMD EPYC).", "The learned potential PET-OMat, relaxations and nudged elastic bands for an interstitial's hops (55 atoms, at least 21 paths, minima and saddles relaxed again with 325 atoms): 49 min on 16 vCPUs (Intel Xeon).", "Together these used 47 vCPU-hours."]}}